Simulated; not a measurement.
{"formula": "Ba2LaFeO6", "space_group": "Fm-3m", "property": "lattice thermal conductivity", "of": {"temperature_K": 300}, "method": {"name": "the phonons' Boltzmann equation with three-phonon, four-phonon and isotope scattering but none by spins, and wave-like tunnelling between branches, on forces from r²SCAN+U", "program": "The DFT code, phono3py 4.13 and FourPhonon 1.3, with our own scripts for the force constants", "known_error": "In our test of r²SCAN near 300 K on 44 crystals that are bonded in three dimensions, it lay typically 13% above single crystals' measured values and 50% above polycrystals', and one in ten was off by a factor of 2. None of those was a metal or a magnet, or held hydrogen."}, "notes": ["The crystal is taken as perfectly ordered, and any mixing of its elements on one kind of site, as in a solid solution, would usually lower the conductivity, and greatly if their masses differ widely.", "The conductivity is a mean over directions, for the perfect lattice as it is at 0 K, whether or not that survives to this temperature.", "The force constants were fitted to the forces in 26 randomly displaced supercells, with Born charges found by perturbation theory with PBEsol+U, on the crystal as relaxed in that, with a U of 3.5 eV on Fe.", "The strongest bonds set the cubic forces' share, which says little of a loosely held atom.", "The carriers' medians are weighted by the heat that each mode carries, and that of the free path needn't be the product of the other two. These medians follow whichever modes still carry the heat, so more scattering can raise them.", "Branches are counted from the lowest at each wavevector.", "The phonons' mesh has 729 wavevectors, and a listed mode's share of the heat is that of all its equivalent wavevectors together. The modes nearest Γ also stand for the longer waves that the mesh misses, so their shares, and those of the lowest frequencies, depend on the mesh. The four-phonon rates are sampled at random, so the lifetime and share of a mode that is scattered mostly that way can be far off.", "Tunnelling between branches is in the conductivity, and is left out of the shares of the heat and of the medians.", "The heat capacity and the diffusivity too are the vibrations' alone.", "Wavevectors q are in the reciprocal axes of the conventional cell.", "The remaining notes are on the crystal's structure and ground state.", "In our tests on oxides, the gap in r²SCAN with a U missed measured ones by 0.5 eV on average, and was about as often too wide as too narrow.", "r²SCAN+U can choose the wrong magnetic order, or give one to a crystal that really has none."], "caution": "The crystal's structure or ground state is in some doubt; see the notes after the results.", "structure": {"cell": {"a": 8.406}, "sites": [["Ba", "8c", 0.25, 0.25, 0.25], ["La", "4a", 0, 0, 0], ["Fe", "4b", 0.5, 0.5, 0.5], ["O", "24e", 0.2767, 0, 0]], "relaxed_in": "r²SCAN+U (U = 2.5 eV on Fe)", "starting_structure": "a calculated one from the Alexandria database"}, "values": {"conductivity_W_per_m_K": 3.5, "isotopically_pure_conductivity_W_per_m_K": 3.6, "conductivity_in_100_nm_grains_W_per_m_K": 3.0, "frequency_below_which_heat_is_carried_in_100_nm_grains_cm-1": {"50%": 114, "90%": 373}, "percent_of_heat_by_the_lowest_three_branches_in_100_nm_grains": 34, "lattice_thermal_diffusivity_mm2_per_s": 1.5, "isochoric_heat_capacity_MJ_per_m3_K": 2.34, "heat_carriers": {"median_free_path_nm": 4.8, "median_speed_km_per_s": 2.4, "median_lifetime_ps": 2.6, "percent_of_heat_capacity_that_carries_half_the_heat": 5.1}, "frequency_below_which_heat_is_carried_cm-1": {"50%": 96, "90%": 355}, "percent_of_heat_by_frequency_cm-1": {"0 to 50": 26, "50 to 100": 26, "100 to 150": 23, "150 to 200": 10, "200 to 250": 3, "250 to 300": 2, "300 to 350": 0, "350 to 400": 5, "400 to 450": 4, "over 450": 1}, "percent_of_heat_by_branch": {"1": 12, "2": 15, "3": 17, "4": 3, "5": 2, "6": 2, "7 to 30": 50}, "modes_that_carry_the_most_heat": [{"branch": 3, "at": "q = (2/9, 0, 0)", "equivalent_wavevectors": 6, "frequency_cm-1": 52, "speed_km_per_s": 5.3, "lifetime_ps": 21, "percent_of_heat": 7.3}, {"branch": 3, "at": "q = (1/9, 1/9, 1/9)", "equivalent_wavevectors": 8, "frequency_cm-1": 41, "speed_km_per_s": 5.1, "lifetime_ps": 15, "percent_of_heat": 6.7}, {"branch": 1, "at": "q = (1/9, 1/9, 1/9)", "equivalent_wavevectors": 8, "frequency_cm-1": 25, "speed_km_per_s": 3.1, "lifetime_ps": 22, "percent_of_heat": 3.7}, {"branch": 2, "at": "q = (1/9, 1/9, 1/9)", "equivalent_wavevectors": 8, "frequency_cm-1": 25, "speed_km_per_s": 3.1, "lifetime_ps": 22, "percent_of_heat": 3.7}, {"branch": 2, "at": "q = (1/3, 1/9, 1/9)", "equivalent_wavevectors": 24, "frequency_cm-1": 42, "speed_km_per_s": 2.7, "lifetime_ps": 8.4, "percent_of_heat": 2.3}, {"branch": 2, "at": "q = (2/9, 2/9, 0)", "equivalent_wavevectors": 12, "frequency_cm-1": 42, "speed_km_per_s": 2.8, "lifetime_ps": 14, "percent_of_heat": 2.2}, {"branch": 4, "at": "q = (1/3, 1/9, 1/9)", "equivalent_wavevectors": 24, "frequency_cm-1": 76, "speed_km_per_s": 3.7, "lifetime_ps": 3.4, "percent_of_heat": 1.7}, {"branch": 3, "at": "q = (2/9, 2/9, 0)", "equivalent_wavevectors": 12, "frequency_cm-1": 65, "speed_km_per_s": 4.2, "lifetime_ps": 4.6, "percent_of_heat": 1.6}], "heat_capacity_weighted_anharmonic_linewidth_percent_of_frequency": 2.5, "cubic_forces_at_classical_thermal_displacements_percent_of_harmonic": 15, "four_phonon_percent_of_heat_carrying_phonons_scattering": 19, "tunnelling_percent_of_conductivity": 9}, "ground_state": {"method": "r²SCAN+U", "program": "dft", "energy_above_hull_meV_per_atom": 39, "magnetic_order": "antiferromagnetic"}, "notes_on_the_results": {"notes": ["The forces are those of the antiferromagnetic state that was calculated, at 0 K. Its spins then have less symmetry than the crystal, so the fit averages the force constants over their domains, and misses the harmonic forces by 1.7%. Heat that the spins carry is left out, and so is their scattering of phonons. That scattering would lower the lattice's part, above all where the spins are disordered. In our test at 300 K, MnF₂, MnO and MnTe, and NiO and Fe₂O₃ with a U, came out at 0.7 to 1.4 times their measured conductivities, but Cr₂O₃ at 3.4 times.", "The conductivity would be 29% higher without four-phonon scattering, and 2% lower in the relaxation-time approximation.", "Our own correction for the longest sound waves, which phono3py's mesh samples poorly, gives 10% of the conductivity.", "The grains' walls are taken to scatter every phonon. The conductivity in grains includes 0.33 W/(m K) of tunnelling, which was calculated again with the walls' scattering added to the modes' widths.", "Tunnelling isn't calculated again for the mean values without four-phonon scattering and with one isotope of each element, but is held at 0.33 W/(m K).", "By the fitted force constants, the lowest optical mode at Γ is 53 cm⁻¹, with 100% of its kinetic energy on O; and the lowest mode of the waves that double the cell, at X, is 63 cm⁻¹, moving the atoms mostly across the wavevector, with 57% of its kinetic energy on Ba and 33% on La. A mode can be low because its atoms are heavy, so these shares needn't show which atom is held most loosely.", "A separate calculation of its harmonic spectrum, by frozen waves, found no imaginary mode at its own wavevectors.", "The remaining notes are on the crystal's structure and ground state.", "In rougher runs, whose k-points may differ, another magnetic order lies only 1.1 meV per Fe above the one that is given, and has a gap in r²SCAN+U that is about 0.5 eV narrower."]}, "run_times": {"this_property": ["Drawing of randomly displaced supercells: 1 s on 4 vCPUs (AMD EPYC).", "r²SCAN+U single point, 30 runs (spin-polarised): from 21 s (60 atoms, 2×2×2 k-mesh) to 2.0 min (100 atoms, 12 k-points) on 16 vCPUs (AMD EPYC), summing to 22 min.", "PBEsol+U single point (20 atoms, 32 k-points, spin-polarised): 10 s on 4 vCPUs (AMD EPYC).", "PBEsol+U single point (20 atoms, 196 k-points, spin-polarised): 14 s on 16 vCPUs (AMD EPYC).", "PBEsol+U relaxation (20 atoms, 32 k-points, spin-polarised, 5 steps): 21 s on 4 vCPUs (AMD EPYC).", "PBEsol+U single point with band energies, 2 runs (20 atoms, 196 k-points, spin-polarised): 16 s (bands at 39 k-points) and 17 s (bands at 35 k-points) on 16 vCPUs (AMD EPYC).", "PBEsol+U DFPT permittivity and Born charges with their ground state (20 atoms, 64 k-points, 256-point k-mesh for the density and further k-points of its own for the field's response, spin-polarised): 86 s on 16 vCPUs (AMD EPYC).", "phono3py and FourPhonon, phonon Boltzmann transport with three-phonon scattering and randomly sampled four-phonon processes, after a fit of force constants to given forces (10 atoms, 729 three-phonon q-points): 51 s on 16 vCPUs (AMD EPYC).", "Together these used 6.6 vCPU-hours."]}}